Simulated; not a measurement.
{"series": "Binding of L, with a charge of −1, to give Ti(IV) with 4 × L, at a net charge of 0", "what_changes": "the ligand L", "about": "These values are gathered from the members' own records, and the series may have further members that aren't given here. A pair of members is compared in the methods that have both. The methods disagree on it if two put it in opposite orders, each by more than any stated margin, and it's otherwise too close to tell if one is within that margin. Signs are counted likewise. A percentage is null where the mean size is within the margin. Agreement between methods doesn't show that they're right.", "quantities": [{"quantity": "log₁₀ K of binding, with 12 outer waters", "methods_and_checks": ["Single points in def2-TZVPD and SMD water, with any CCSD(T) in a local approximation (DLPNO) and near its basis limit, on B3LYP-D4's structures and vibrations of the lowest forms that a learned potential proposed, at 25 °C. Any CCSD(T) has ωB97M-V's outer waters. All methods share their arrangements, which scatter by about 6 kJ/mol a solute, so small differences between members may be chance. Against 553 binding constants that were measured, or follow from measured constants, ωB97M-V's values with 12 outer waters were 2.5 powers of ten off on average (50% of their mean size), with a mean error of +1.8. The other methods' average misses were: PBE0-D3(BJ) 3.3, r²SCAN-D4 2.9, CCSD(T) 2.5 (on 131). Between like-charged cases that differ only in the ion or the ligand, the 2741 changes were off by 67% of their measured mean size, and 92% of the 1754 of a power of ten or more had the right sign. Within one oxidation state, the 2708 changes were off by 67% of their measured mean size, and 92% of the 1736 of a power of ten or more had the right sign. The check of ωB97M-V, whose marks were 2 powers of ten, 50% and 85%, was missed.", "The local approximation can err more for a metal's oxo ions than for other species. On seven such reactions it was within 0.04 eV of canonical CCSD(T) for four, and off by 1.0, 2.2 and 2.3 powers of ten for the rest, the last being for HMnO₄'s pKa with no outer waters, which it puts at −2.0 against the canonical −4.3 (about 50% off)."], "members": [{"member": "chloride, as Cl⁻", "note": "[TiCl₃(H₂O)₃]⁺ + Cl⁻ ⇌ [TiCl₄(H₂O)₂] + H₂O.", "ωB97M-V": -1.5, "PBE0-D3(BJ)": -1.1, "r²SCAN-D4": -1.8, "CCSD(T)": -0.2}, {"member": "fluoride, as F⁻", "note": "[TiF₃(H₂O)₃]⁺ + F⁻ ⇌ [TiF₄(H₂O)₂] + H₂O.", "ωB97M-V": 7.2, "PBE0-D3(BJ)": 6.4, "r²SCAN-D4": 6.1, "CCSD(T)": 8.7}], "agreement": {"margin": 0.5, "all methods": {"on_each_member's_sign": {"agree": 1, "disagree": 0, "too_close_to_tell": 1}, "on_each_pair's_order": {"agree": 1, "disagree": 0}}, "PBE0-D3(BJ) against ωB97M-V": {"on_each_member's_sign": {"agree": 2, "disagree": 0}, "on_each_pair's_order": {"agree": 1, "disagree": 0}, "mean_difference": -0.2, "mean_absolute_difference_as_percent_of_the_mean_size": 13.8, "mean_absolute_difference_in_changes_between_members_as_percent_of_their_mean_size": 13.8}, "r²SCAN-D4 against ωB97M-V": {"on_each_member's_sign": {"agree": 2, "disagree": 0}, "on_each_pair's_order": {"agree": 1, "disagree": 0}, "mean_difference": -0.7, "mean_absolute_difference_as_percent_of_the_mean_size": 16.1, "mean_absolute_difference_in_changes_between_members_as_percent_of_their_mean_size": 9.2}, "CCSD(T) against ωB97M-V": {"on_each_member's_sign": {"agree": 1, "disagree": 0, "too_close_to_tell": 1}, "on_each_pair's_order": {"agree": 1, "disagree": 0}, "mean_difference": 1.4, "mean_absolute_difference_as_percent_of_the_mean_size": 32.2, "mean_absolute_difference_in_changes_between_members_as_percent_of_their_mean_size": 2.3}}}, {"quantity": "log₁₀ K of binding, with no outer waters", "methods_and_checks": ["Single points in def2-TZVPD and SMD water, with any CCSD(T) in a local approximation (DLPNO) and near its basis limit, on B3LYP-D4's structures and vibrations of the lowest forms that a learned potential proposed, at 25 °C. Each species' form was chosen by ωB97M-V, allowing for outer waters, and so needn't be its lowest without them, or in another method. Against 553 binding constants that were measured, or follow from measured constants, ωB97M-V's values with no outer waters were 9.3 powers of ten off on average (185% of their mean size), with a mean error of +9.3. The other methods' average misses were: PBE0-D3(BJ) 10.0, r²SCAN-D4 10.1, LC-ωPBE-D3(BJ) 10.4, CCSD(T) 9.1 (on 188). Between like-charged cases that differ only in the ion or the ligand, the 2741 changes were off by 121% of their measured mean size, and 93% of the 1754 of a power of ten or more had the right sign. Within one oxidation state, the 2708 changes were off by 120% of their measured mean size, and 93% of the 1736 of a power of ten or more had the right sign. The check of ωB97M-V, whose marks were 2 powers of ten, 50% and 85%, was missed.", "The local approximation can err more for a metal's oxo ions than for other species. On seven such reactions it was within 0.04 eV of canonical CCSD(T) for four, and off by 1.0, 2.2 and 2.3 powers of ten for the rest, the last being for HMnO₄'s pKa with no outer waters, which it puts at −2.0 against the canonical −4.3 (about 50% off)."], "members": [{"member": "chloride, as Cl⁻", "note": "[TiCl₃(H₂O)₃]⁺ + Cl⁻ ⇌ [TiCl₄(H₂O)₂] + H₂O.", "ωB97M-V": 10.8, "PBE0-D3(BJ)": 11.9, "r²SCAN-D4": 11.6, "LC-ωPBE-D3(BJ)": 11.3, "CCSD(T)": 12.1}, {"member": "fluoride, as F⁻", "note": "[TiF₃(H₂O)₃]⁺ + F⁻ ⇌ [TiF₄(H₂O)₂] + H₂O.", "ωB97M-V": 25.9, "PBE0-D3(BJ)": 26.1, "r²SCAN-D4": 27.3, "LC-ωPBE-D3(BJ)": 25.2, "CCSD(T)": 27.4}], "agreement": {"margin": 0.5, "all methods": {"on_each_member's_sign": {"agree": 2, "disagree": 0}, "on_each_pair's_order": {"agree": 1, "disagree": 0}}, "PBE0-D3(BJ) against ωB97M-V": {"on_each_member's_sign": {"agree": 2, "disagree": 0}, "on_each_pair's_order": {"agree": 1, "disagree": 0}, "mean_difference": 0.65, "mean_absolute_difference_as_percent_of_the_mean_size": 3.5, "mean_absolute_difference_in_changes_between_members_as_percent_of_their_mean_size": 6.0}, "r²SCAN-D4 against ωB97M-V": {"on_each_member's_sign": {"agree": 2, "disagree": 0}, "on_each_pair's_order": {"agree": 1, "disagree": 0}, "mean_difference": 1.1, "mean_absolute_difference_as_percent_of_the_mean_size": 6.0, "mean_absolute_difference_in_changes_between_members_as_percent_of_their_mean_size": 4.0}, "LC-ωPBE-D3(BJ) against ωB97M-V": {"on_each_member's_sign": {"agree": 2, "disagree": 0}, "on_each_pair's_order": {"agree": 1, "disagree": 0}, "mean_difference": -0.1, "mean_absolute_difference_as_percent_of_the_mean_size": 3.3, "mean_absolute_difference_in_changes_between_members_as_percent_of_their_mean_size": 7.9}, "CCSD(T) against ωB97M-V": {"on_each_member's_sign": {"agree": 2, "disagree": 0}, "on_each_pair's_order": {"agree": 1, "disagree": 0}, "mean_difference": 1.4, "mean_absolute_difference_as_percent_of_the_mean_size": 7.6, "mean_absolute_difference_in_changes_between_members_as_percent_of_their_mean_size": 1.3}}}, {"quantity": "the product's shortest bond from the centre to that ligand, in Å", "methods_and_checks": ["B3LYP-D4 in C-PCM water, with no outer waters. Each species' form was chosen by ωB97M-V, allowing for outer waters, and so needn't be its lowest without them, or in another method."], "members": [{"member": "chloride, as Cl⁻", "note": "In [TiCl₄(H₂O)₂].", "B3LYP-D4": 2.249}, {"member": "fluoride, as F⁻", "note": "In [TiF₄(H₂O)₂].", "B3LYP-D4": 1.796}]}]}